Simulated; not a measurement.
{"material": "amorphous Al₀.₉Ge₀.₁O₁.₅₅ on GaN", "family": "amorphous insulators on GaN and silicon carbide", "design": {"channel": "GaN", "host": "Al", "guest": "Ge", "share": 0.1, "nitrogen": 0}, "what": "one cell of amorphous Al₀.₉Ge₀.₁O₁.₅₅", "formula": "Al44Ge5O76", "method": "Quenched from the melt with the learned potential PET-MAD, which also gave the vibrations, and relaxed with its cell in r²SCAN (our DFT code). The gap with vibrations is from one snapshot, so its difference from the gap at rest is noisy. A gap is at Γ. It passes over one filled level for every 20 anions, and up to as many empty ones that are spread over fewer than ten atoms. Our DFT code is version 0.2.0, and VASP is version 6.6.1, in our patched build r10. PET-MAD gives forces in two ways, as the gradient of its energy and by a quicker direct prediction, which needn't agree with it. This cell was quenched with the gradient, and the glasses in the method's own check against measurements with the direct forces. The optical permittivity is from r²SCAN in VASP.", "check_against_measurements": {"summary": "Barriers for holes were compared with 18 photoemission values from three groups, mostly of simple oxides on GaN. A change of insulator within one group's values was 0.63 eV off, against 1.03 eV for predicting no change, but among the metal oxides alone it was hardly better than predicting no change. Barriers for electrons failed the same check (1.6 eV off, no better than no change), and oxynitrides, the interface's own dipole and the other properties are unchecked.", "properties": {"barrier for holes": {"bar": "missed, with an error in a change of 0.63 eV, where 0.5 was allowed and predicting no change gives 1.03", "least_change_taken_as_resolved": "0.65 eV"}}, "failed": {"barrier for electrons": "an error in a change of 1.63 eV, against a bar of 0.50 and 1.60 for predicting no change"}}, "known_limit": "Against 12 measured cases on GaN and SiC, ten of this method's conduction edges were within about 0.8 eV, as often high as low. MgO's was about 3 eV too low, and that of an oxide of Al and Ti 1.5 eV too high. So a change in the barrier for electrons between insulators was no better than predicting none.", "caveats": ["By our own rule, a cell is partly crystallised if its cations' strongest Bragg peak is over half a perfect crystal's. Glassy ones have 0.15 to 0.4 of it, and some lie between.", "The hybrid's gaps of these glasses can miss those of real films by about 2 eV either way. Silica's is 9.9 eV against a measured 8.9 (Afanas'ev and Stesmans, 2000), and MgO's barriers on GaN are 2.3 eV for holes and 0.1 for electrons, against a measured 1.2 and 2.8 (Supardan and colleagues, 2019)."], "quench_ps": 13.8, "partly_crystallised": false, "density_g_cm3": 3.063, "optical_permittivity_zz": 2.659, "gap_ev": {"r2scan": 4.161, "hse06": 5.254, "dielectric_dependent_pbe0": 7.296, "dielectric_dependent_pbe0_with_vibrations": 7.16}, "cations": {"Al": {"anions_around": 4.386, "median_bond_angstrom": 1.797}, "Ge": {"anions_around": 4.0, "median_bond_angstrom": 1.735}}, "largest_force_left_ev_angstrom": 0.033, "structure_from_learned_potential": {"lattice_angstrom": [[11.461, 0.0, 0.0], [0.0, 11.461, 0.0], [0.0, 0.0, 11.461]], "sites_fractional": [["Al", 0.212, 0.533, 0.9749], ["O", 0.8174, 0.6895, 0.535], ["O", 0.5358, 0.3157, 0.9342], ["O", 0.69, 0.6737, 0.0958], ["Al", 0.6077, 0.4953, 0.4122], ["O", 0.3971, 0.0516, 0.6528], ["O", 0.1092, 0.7957, 0.8944], ["Al", 0.6675, 0.728, 0.5289], ["O", 0.9964, 0.1211, 0.8353], ["Ge", 0.0501, 0.2083, 0.7275], ["Al", 0.0313, 0.5867, 0.1698], ["O", 0.3705, 0.708, 0.3267], ["O", 0.4958, 0.5393, 0.0274], ["Al", 0.1588, 0.187, 0.3498], ["O", 0.5057, 0.4751, 0.7355], ["Al", 0.0489, 0.6848, 0.5177], ["O", 0.5478, 0.2343, 0.6857], ["O", 0.5432, 0.0713, 0.8664], ["O", 0.8426, 0.8793, 0.7458], ["O", 0.7106, 0.4193, 0.1266], ["O", 0.8079, 0.0879, 0.2095], ["Al", 0.0657, 0.4588, 0.7607], ["O", 0.3176, 0.4332, 0.9141], ["Ge", 0.6857, 0.1832, 0.2222], ["O", 0.9421, 0.2937, 0.6653], ["Al", 0.8291, 0.7268, 0.1382], ["O", 0.1837, 0.9484, 0.5763], ["O", 0.1305, 0.5715, 0.8484], ["Al", 0.6186, 0.541, 0.1214], ["O", 0.1765, 0.9001, 0.3503], ["Al", 0.8948, 0.1724, 0.9391], ["Al", 0.5195, 0.711, 0.2851], ["O", 0.5593, 0.9683, 0.0789], ["Al", 0.8587, 0.9674, 0.1174], ["Al", 0.8198, 0.9038, 0.8912], ["O", 0.4255, 0.9576, 0.2782], ["Al", 0.9909, 0.7263, 0.969], ["Al", 0.903, 0.0471, 0.3293], ["O", 0.91, 0.6043, 0.048], ["O", 0.2755, 0.8565, 0.1694], ["Al", 0.8053, 0.4116, 0.2505], ["Al", 0.6842, 0.3346, 0.9766], ["Al", 0.3812, 0.8155, 0.8229], ["O", 0.9779, 0.9602, 0.2191], ["O", 0.4846, 0.7059, 0.8719], ["Al", 0.1343, 0.9514, 0.206], ["O", 0.8936, 0.8337, 0.0197], ["Al", 0.8665, 0.7373, 0.6981], ["O", 0.6238, 0.7826, 0.3765], ["Al", 0.4484, 0.0866, 0.3603], ["O", 0.2707, 0.7657, 0.724], ["O", 0.7862, 0.2657, 0.8737], ["O", 0.4963, 0.7663, 0.134], ["O", 0.4922, 0.8667, 0.7311], ["Ge", 0.2353, 0.4088, 0.5454], ["O", 0.1443, 0.4908, 0.6341], ["Al", 0.6046, 0.7833, 0.8021], ["O", 0.5435, 0.3765, 0.4816], ["Al", 0.5326, 0.1087, 0.0144], ["O", 0.7062, 0.4838, 0.9139], ["O", 0.1497, 0.5587, 0.2854], ["O", 0.1913, 0.245, 0.026], ["Al", 0.4754, 0.4471, 0.898], ["O", 0.2839, 0.6599, 0.0135], ["Al", 0.2614, 0.611, 0.3779], ["O", 0.8887, 0.6817, 0.8477], ["Al", 0.8649, 0.6161, 0.3993], ["Al", 0.2302, 0.1047, 0.0737], ["O", 0.1417, 0.3316, 0.4501], ["O", 0.3038, 0.1314, 0.4287], ["O", 0.7567, 0.5085, 0.3665], ["O", 0.6537, 0.1981, 0.0703], ["O", 0.6783, 0.8419, 0.9217], ["O", 0.997, 0.5543, 0.4499], ["O", 0.3291, 0.1856, 0.8329], ["O", 0.3196, 0.4955, 0.4541], ["O", 0.8334, 0.0342, 0.9767], ["O", 0.6379, 0.8698, 0.5739], ["O", 0.7531, 0.8644, 0.1706], ["O", 0.9476, 0.2565, 0.0527], ["O", 0.037, 0.0859, 0.4067], ["Ge", 0.49, 0.3578, 0.6205], ["Al", 0.0728, 0.3211, 0.1042], ["O", 0.3491, 0.8641, 0.9631], ["Al", 0.6355, 0.8344, 0.0753], ["Al", 0.2648, 0.0845, 0.576], ["Al", 0.4934, 0.9365, 0.5874], ["O", 0.0234, 0.6999, 0.6698], ["O", 0.2017, 0.6997, 0.4948], ["O", 0.1551, 0.1696, 0.63], ["Al", 0.4094, 0.9336, 0.1157], ["Al", 0.8273, 0.3534, 0.7494], ["O", 0.1266, 0.3252, 0.8089], ["O", 0.7312, 0.4279, 0.6628], ["O", 0.545, 0.1661, 0.2744], ["O", 0.7977, 0.9934, 0.4179], ["O", 0.7614, 0.2807, 0.3087], ["O", 0.558, 0.5607, 0.2725], ["O", 0.1938, 0.0972, 0.2245], ["O", 0.1489, 0.973, 0.0477], ["O", 0.9041, 0.6759, 0.2611], ["Al", 0.6388, 0.5412, 0.6793], ["Al", 0.2508, 0.2947, 0.8936], ["O", 0.1103, 0.471, 0.0699], ["O", 0.3844, 0.8612, 0.5], ["Al", 0.204, 0.8139, 0.0282], ["O", 0.1046, 0.3008, 0.2542], ["Al", 0.1342, 0.7076, 0.7753], ["O", 0.0855, 0.7205, 0.0978], ["Al", 0.263, 0.8148, 0.5762], ["Al", 0.8429, 0.5498, 0.9145], ["Al", 0.4326, 0.6813, 0.016], ["Al", 0.0782, 0.9407, 0.4614], ["O", 0.5434, 0.0289, 0.4672], ["O", 0.9234, 0.4585, 0.8184], ["O", 0.5935, 0.594, 0.5326], ["O", 0.3391, 0.327, 0.623], ["O", 0.6864, 0.6846, 0.7169], ["Al", 0.3217, 0.8576, 0.3304], ["O", 0.9516, 0.4542, 0.2392], ["Ge", 0.4575, 0.1435, 0.7689], ["O", 0.9948, 0.8191, 0.4735], ["Al", 0.0694, 0.4324, 0.3447], ["Al", 0.6644, 0.9354, 0.4336], ["O", 0.3821, 0.0861, 0.066]]}, "structure_after_r2scan": {"lattice_angstrom": [[11.463, -0.155, -0.058], [-0.155, 11.602, -0.115], [-0.058, -0.115, 11.279]], "sites_fractional": [["Al", 0.2116, 0.5309, 0.9754], ["O", 0.8164, 0.6905, 0.5384], ["O", 0.5326, 0.3161, 0.932], ["O", 0.6903, 0.6744, 0.0946], ["Al", 0.6039, 0.4955, 0.4082], ["O", 0.3994, 0.0542, 0.6548], ["O", 0.1103, 0.7914, 0.8952], ["Al", 0.6657, 0.7279, 0.5376], ["O", 0.986, 0.1215, 0.8258], ["Ge", 0.0429, 0.2075, 0.7188], ["Al", 0.0291, 0.5852, 0.1692], ["O", 0.3716, 0.7097, 0.3264], ["O", 0.4959, 0.539, 0.0238], ["Al", 0.1585, 0.1906, 0.3519], ["O", 0.5037, 0.4731, 0.7342], ["Al", 0.0518, 0.6879, 0.5133], ["O", 0.5482, 0.237, 0.6833], ["O", 0.5448, 0.076, 0.8673], ["O", 0.8495, 0.8766, 0.7447], ["O", 0.7069, 0.4191, 0.1255], ["O", 0.8098, 0.0867, 0.2141], ["Al", 0.0642, 0.4554, 0.7586], ["O", 0.3146, 0.4312, 0.9136], ["Ge", 0.6901, 0.1817, 0.2238], ["O", 0.9368, 0.2918, 0.656], ["Al", 0.8295, 0.7292, 0.1394], ["O", 0.1868, 0.9502, 0.5828], ["O", 0.1292, 0.5693, 0.8493], ["Al", 0.6204, 0.5411, 0.118], ["O", 0.1799, 0.9055, 0.3538], ["Al", 0.8873, 0.1718, 0.9328], ["Al", 0.5203, 0.7096, 0.2862], ["O", 0.5586, 0.9658, 0.0796], ["Al", 0.8614, 0.9684, 0.1184], ["Al", 0.8239, 0.9011, 0.8909], ["O", 0.427, 0.9591, 0.2809], ["Al", 0.9905, 0.7241, 0.9687], ["Al", 0.9045, 0.0457, 0.335], ["O", 0.9091, 0.6038, 0.0455], ["O", 0.2745, 0.8563, 0.1725], ["Al", 0.8038, 0.4124, 0.2493], ["Al", 0.6818, 0.3335, 0.9732], ["Al", 0.381, 0.8177, 0.8266], ["O", 0.9798, 0.9619, 0.2218], ["O", 0.4826, 0.7109, 0.8738], ["Al", 0.1367, 0.9546, 0.209], ["O", 0.8967, 0.8326, 0.0196], ["Al", 0.876, 0.7388, 0.6938], ["O", 0.6254, 0.782, 0.3802], ["Al", 0.4528, 0.0874, 0.3655], ["O", 0.2716, 0.7647, 0.7252], ["O", 0.7806, 0.2639, 0.8668], ["O", 0.4981, 0.7649, 0.1353], ["O", 0.4899, 0.8706, 0.7346], ["Ge", 0.2394, 0.4126, 0.5463], ["O", 0.1472, 0.4906, 0.6354], ["Al", 0.6015, 0.7864, 0.8004], ["O", 0.5411, 0.3744, 0.4742], ["Al", 0.5337, 0.1041, 0.0189], ["O", 0.7057, 0.4812, 0.9118], ["O", 0.15, 0.5565, 0.2867], ["O", 0.1889, 0.2414, 0.025], ["Al", 0.4723, 0.4438, 0.8958], ["O", 0.285, 0.6584, 0.0151], ["Al", 0.2644, 0.612, 0.3788], ["O", 0.8884, 0.678, 0.8422], ["Al", 0.8622, 0.6163, 0.4007], ["Al", 0.2312, 0.1048, 0.0735], ["O", 0.1441, 0.3345, 0.4489], ["O", 0.3092, 0.1339, 0.4328], ["O", 0.7536, 0.5087, 0.3648], ["O", 0.656, 0.1974, 0.0695], ["O", 0.6806, 0.843, 0.9212], ["O", 0.9938, 0.5565, 0.4508], ["O", 0.3283, 0.1879, 0.8316], ["O", 0.3236, 0.5016, 0.4573], ["O", 0.8356, 0.032, 0.9767], ["O", 0.6374, 0.8702, 0.5805], ["O", 0.7556, 0.8655, 0.1713], ["O", 0.9429, 0.2576, 0.0472], ["O", 0.0401, 0.0857, 0.4118], ["Ge", 0.4908, 0.3558, 0.616], ["Al", 0.071, 0.3184, 0.1008], ["O", 0.3469, 0.8663, 0.9669], ["Al", 0.6353, 0.8349, 0.076], ["Al", 0.2668, 0.0881, 0.5798], ["Al", 0.4948, 0.94, 0.5912], ["O", 0.0281, 0.6994, 0.6675], ["O", 0.2037, 0.703, 0.4928], ["O", 0.1521, 0.1689, 0.6264], ["Al", 0.4075, 0.9342, 0.1171], ["Al", 0.8226, 0.351, 0.7412], ["O", 0.1218, 0.3235, 0.8063], ["O", 0.727, 0.4295, 0.659], ["O", 0.5494, 0.1639, 0.2755], ["O", 0.8021, 0.9904, 0.426], ["O", 0.7669, 0.2826, 0.3093], ["O", 0.5556, 0.5612, 0.2693], ["O", 0.195, 0.1012, 0.2262], ["O", 0.1505, 0.9712, 0.049], ["O", 0.9027, 0.6758, 0.2624], ["Al", 0.6364, 0.5409, 0.6792], ["Al", 0.2464, 0.2929, 0.8913], ["O", 0.109, 0.4675, 0.0687], ["O", 0.3843, 0.8641, 0.5009], ["Al", 0.204, 0.8121, 0.0307], ["O", 0.0979, 0.2987, 0.2532], ["Al", 0.1376, 0.7022, 0.7757], ["O", 0.0858, 0.7177, 0.0996], ["Al", 0.2635, 0.8191, 0.579], ["Al", 0.8425, 0.5478, 0.9089], ["Al", 0.4341, 0.6771, 0.017], ["Al", 0.081, 0.9427, 0.4652], ["O", 0.5494, 0.0282, 0.471], ["O", 0.9215, 0.4553, 0.8136], ["O", 0.5912, 0.5925, 0.5304], ["O", 0.3392, 0.3268, 0.6205], ["O", 0.676, 0.6863, 0.7141], ["Al", 0.3236, 0.8583, 0.334], ["O", 0.9499, 0.4558, 0.2379], ["Ge", 0.4596, 0.1496, 0.7725], ["O", 0.9976, 0.82, 0.4748], ["Al", 0.0679, 0.4315, 0.3435], ["Al", 0.6671, 0.9333, 0.4394], ["O", 0.383, 0.0848, 0.068]]}, "run_times": ["r²SCAN and HSE06 on the channel's crystal in our DFT code (4 atoms): 11 s on 16 vCPUs (Intel Xeon).", "melt and quench of the insulator on the channel with PET-MAD, 10 runs (307 atoms): 1,398 to 2,765 s each on 16 vCPUs (AMD EPYC).", "r²SCAN relaxation of the stack in our DFT code, 10 runs (397 atoms): 320 to 1,260 s each on 16 vCPUs (AMD EPYC, Intel Xeon).", "melt, quench and vibrations of the glass with PET-MAD, on its energy's gradient, 6 runs (125 atoms): 3,855 to 4,158 s each on 4 vCPUs (AMD EPYC).", "r²SCAN relaxation of the glass in our DFT code, 6 runs (125 atoms): 83 to 126 s each on 16 vCPUs (AMD EPYC).", "levels of the glass in our DFT code, once with HSE06 and twice with dielectric-dependent PBE0, 6 runs (125 atoms): 163 to 224 s each on 16 vCPUs (AMD EPYC)."]}